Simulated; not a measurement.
{"formula": "C12H14CoN4O4S2", "space_group": "P-1", "property": "magnetic ground state among collinear orders", "method": {"name": "r²SCAN+rVV10", "program": "dft", "known_error": "On insulators without a U in our tests, it told rightly whether a magnet has a net moment or is an antiferromagnet in 124 of 135, missed measured ordered moments by 0.4 μB on average, and gave an order to 9 of 22 that really have none. Its competing phases and elements may have used any of our builds. Put on one zero, their energies agreed within 0.13 meV per atom in nine of ten, but about one magnetic run in fifty ended in another state."}, "notes": ["The moments are spins alone, and a site's is that within a sphere whose radius is about 0.4 of its atom's shortest bond.", "A label such as O4 counts that element's sites, in the structure's order.", "Without a U, the gap in r²SCAN+rVV10 of a compound with moments on an open d shell can be several times too narrow."], "caution": "Some of these results are doubtful; see the notes after them.", "structure": {"cell": {"a": 5.436, "b": 10.962, "c": 13.431, "alpha": 87.34, "beta": 79.2, "gamma": 88.89}, "sites": [["Co", "2i", 0.0351, 0.2218, 0.4025], ["C", "2i", 0.0391, 0.2331, 0.1658], ["C", "2i", 0.1353, 0.5004, 0.2756], ["C", "2i", 0.1461, 0.9515, 0.2745], ["C", "2i", 0.1437, 0.5795, 0.1922], ["C", "2i", 0.1726, 0.8974, 0.1824], ["C", "2i", 0.2545, 0.2521, 0.5965], ["C", "2i", 0.3558, 0.5842, 0.1162], ["C", "2i", 0.3922, 0.9119, 0.1115], ["C", "2i", 0.4196, 0.0168, 0.8651], ["C", "2i", 0.4442, 0.4934, 0.8743], ["C", "2i", 0.4533, 0.9628, 0.7728], ["C", "2i", 0.461, 0.5736, 0.7913], ["O", "2i", 0.2385, 0.914, 0.5548], ["O", "2i", 0.2529, 0.6458, 0.5602], ["O", "2i", 0.3027, 0.0725, 0.384], ["O", "2i", 0.3232, 0.3477, 0.3612], ["N", "2i", -0.0003, 0.2248, 0.2553], ["N", "2i", 0.1232, 0.2263, 0.5405], ["N", "2i", 0.3328, 0.0193, 0.2949], ["N", "2i", 0.3316, 0.425, 0.2818], ["H", "2i", -0.0203, 0.4925, 0.3389], ["H", "2i", -0.0164, 0.9447, 0.3344], ["H", "2i", -0.019, 0.6374, 0.1897], ["H", "2i", 0.0186, 0.844, 0.1681], ["H", "2i", 0.25, 0.9643, 0.4918], ["H", "2i", 0.2452, 0.0021, 0.918], ["H", "2i", 0.2739, 0.4927, 0.9309], ["H", "2i", 0.3083, 0.6517, 0.4868], ["H", "2i", 0.3163, 0.6379, 0.7781], ["H", "2i", 0.318, 0.905, 0.7491], ["H", "2i", 0.3656, 0.6469, 0.0509], ["H", "2i", 0.4076, 0.6514, 0.5883], ["H", "2i", 0.4066, 0.9073, 0.5714], ["H", "2i", 0.4181, 0.8685, 0.0395], ["S", "2i", 0.0799, 0.246, 0.0433], ["S", "2i", 0.4371, 0.2849, 0.6739]], "relaxed_in": "r²SCAN+rVV10", "starting_structure": "a measured one from the Crystallography Open Database"}, "values": {"magnetic_order": "ferromagnetic", "kind_of_order_is_decided_in_this_method": false, "net_moment_μB_per_formula_unit": 3.0, "magnetisation_T": 0.089, "site_moments_μB": {"Co": 2.55, "O4": 0.04}, "list_of_orders": [{"order": "spins opposed in all of the Co–Co pairs at 5.40 Å, all at 5.44 Å and none at 12.13 Å", "energy_meV_per_magnetic_atom": -0.4}, {"order": "spins opposed in all of the Co–Co pairs at 5.40 Å, all at 5.44 Å and all at 12.13 Å", "energy_meV_per_magnetic_atom": -0.4}, {"order": "spins opposed in none of the Co–Co pairs at 5.40 Å, all at 5.44 Å and all at 12.13 Å", "energy_meV_per_magnetic_atom": -0.3}, {"order": "spins opposed in none of the Co–Co pairs at 5.40 Å, all at 5.44 Å and none at 12.13 Å", "energy_meV_per_magnetic_atom": -0.3}, {"order": "parallel spins", "energy_meV_per_magnetic_atom": 0}]}, "ground_state": {"method": "r²SCAN+rVV10", "program": "dft", "energy_above_hull_meV_per_atom": 311}, "notes_on_the_results": {"notes": ["By their coarse meshes of k-points, the list's energies can be several meV off.", "The lowest orders that were compared lie within 1 meV per magnetic atom of each other, so in this method the crystal would order only below about 10 K, if at all, unless other pairs of spins couple more strongly.", "Its volume ends 6% smaller than in the measured structure from which it began. The calculation leaves out thermal and zero-point expansion.", "The magnetic order is undecided, since the lowest states are too close to rank with confidence. One of them has opposed spins and no net moment, and the values are for another.", "No state is clearly lower than this one, of those found from 17 collinear starts. The list's distances and energies, per Co, are from rougher runs with fewer k-points, on the structure relaxed from parallel spins. With the full k-points, and relaxed only where that promised a gain, the best other state lies 0.4 meV per Co lower. That is so slight that parallel spins are shown by convention. The list leaves out further states, from −0.1 up."]}}